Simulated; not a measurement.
{"formula": "KHg2F7", "space_group": "Cmmm", "property": "orbital make-up of the electronic states", "method": {"name": "r²SCAN, with Löwdin's projections of the states", "program": "our DFT code", "known_error": "In our tests on 61 crystals, our DFT code and VASP agreed within 0.05 eV on a centre and 1 point on a share nine times in ten, but another choice of orbitals often changes a share by 10 to 60% of itself, and typically moves a centre by 0.1 eV, or by 0.3 for an early metal's d and 0.7 for a metal's p."}, "notes": ["Our DFT code projects the states on free atoms' orbitals, made orthogonal by Löwdin's method, and our own script averages over energy, so counts and shares are approximate.", "A shell's centre is the mean energy of the middle 80% of its filled states, over all its element's atoms, and its marks are the means around their 10% and 90% points. Its count includes its share of the bonds, so a formally empty shell has one too.", "What a shell has below the lowest energy that is counted, as in the 2s bands of N, O and F, is left out, so its count can be short.", "Energies are from the Fermi level, and states are counted down to −12 eV, or −17 for K 3p and Hg 5d. A shell may have gaps between its marks, so its centre is a mean and needn't be a level. Weight in a distant band can pull a mark far out, and the centre too.", "Densities of states are of both spins, and are converged to about 5%, except beside narrow peaks and in dips. Those at the Fermi level are averaged over about 0.1 eV, so beside a steep edge they take in its tail.", "The empty d shell of K isn't projected on, though those of Ca, Sr and Ba are. So the other atoms' figures take in part of that weight, and can read up to about a fifth higher than they would beside one of those three.", "The rest of the states lies in shells that aren't named, such as most elements' outer s, or in no orbital, as between the atoms. Most metals' empty p shells aren't projected on, so their neighbours' counts and shares take in part of that weight.", "These states are calculated without spin–orbit coupling, which would split Hg 5d.", "The remaining notes are on the crystal's structure and ground state.", "Without a U, r²SCAN can turn an insulating oxide or halide with moments into a metal.", "r²SCAN can give a metal moments that are too large, or that the real one lacks, and can choose the wrong order."], "caution": "The crystal's structure or ground state is in some doubt; see the notes after the results.", "structure": {"cell": {"a": 6.726, "b": 11.711, "c": 4.254}, "sites": [["K", "2a", 0, 0, 0], ["Hg", "4j", 0, 0.3146, 0.5], ["F", "2c", 0.5, 0, 0.5], ["F", "4i", 0, 0.3114, 0], ["F", "8q", 0.1848, 0.1437, 0.5]], "relaxed_in": "r²SCAN", "starting_structure": "a calculated one from the Alexandria database"}, "values": {"filled_shells": {"K 3p": {"electrons_per_atom": 6.0, "centre_eV": -10.71, "lower_mark_eV": -10.8, "upper_mark_eV": -10.6}, "Hg 5d": {"electrons_per_atom": 9.6, "centre_eV": -4.82, "lower_mark_eV": -6.3, "upper_mark_eV": -1.5}, "F 2p": {"electrons_per_atom": 5.6, "centre_eV": -2.47, "lower_mark_eV": -5.5, "upper_mark_eV": -1.1}}, "states_at_the_fermi_level_per_eV_per_atom": 0.27, "mean_states_per_eV_per_atom_in_ranges_from_the_fermi_level": {"−1.5 to 0 eV": 0.58, "−0.3 to 0 eV": 0.25, "0 to 0.3 eV": 0.33, "0 to 1.5 eV": 0.13}, "shares_at_the_fermi_level_percent": {"F 2p": 66, "Hg 5d": 32, "the rest": 2}, "states_at_the_fermi_level_per_eV_per_atom_of_its_element": {"Hg 5d": 0.43, "F 2p": 0.25}}, "ground_state": {"method": "r²SCAN", "program": "our DFT code", "energy_above_hull_meV_per_atom": 74, "magnetic_order": "ferromagnetic", "kind_of_order_is_decided_in_this_method": false}, "notes_on_the_results": {"notes": ["Within 1.5 eV of the Fermi level the density of states, per eV and atom and averaged over about 0.1 eV, is highest (1.28) at the lower end of that range. Within 1.5 eV of the Fermi level it is lowest (0.000) at the upper end of that range.", "The remaining notes are on the crystal's structure and ground state.", "The magnetic order is undecided, since the lowest states are too close to rank with confidence."]}, "run_times": {"this_property": ["Our DFT code, r²SCAN single point with density of states, 2 runs (10 atoms, 1,936-point k-mesh for the density of states, spin-polarised): 56 s (288 k-points) and 2.3 min (1,053 k-points) on 16 vCPUs (Intel Xeon)."]}}